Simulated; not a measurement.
{"step": "RuCp(CO)* → Ru(CO)* + (Cp)*", "abbreviations": {"Cp": "cyclopentadienyl, C5H5"}, "face": "Ru(0001)", "about": "Part of a network of reactions for the thermal atomic layer deposition of Ru on itself. The slab was cut from the crystal at rev-vdW-DF2's lattice (a = 2.711, c = 4.276 Å), and is 6.4 Å thick, with its lowest 50% of atoms held. In rev-vdW-DF2's tests of this slab with Cl, CO and an adatom, a finer k-mesh than the energies' moved an energy of adsorption by up to 0.01 eV (0.5%), a wider cell (where the site was the same) by 0.01 eV (0.6%), and more held layers by 0.07 eV (3.3%), where the percentages are of those energies' mean size.", "method": "Plane-wave PAW DFT in our DFT code. rev-vdW-DF2 made the structures and vibrations, from starts that learned potentials proposed, and r²SCAN+rVV10, optB88-vdW and RPBE are single points on those structures. optB88-vdW is close kin to rev-vdW-DF2, so their agreement shows little, and RPBE has no dispersion, so it binds large fragments too weakly. A star marks what is adsorbed. Each fragment is alone in its cell on a clean face, where a film that grows is crowded and rough. Energies are electronic, with no zero-point energy unless they say so. The slab is Ru64, with its lowest 32 atoms held, in a cell of 1.02 nm² by 25 Å, with a dipole correction. Its k-mesh is 2×2 shifted for structures and 3×3 shifted for energies, which are extrapolated from a Gaussian smearing of 0.2 eV. Each energy had a search for lower electronic states. rev-vdW-DF2's also tested for a magnet, and the other methods have spin only where it found one. Wavenumbers are with the slab held still, so by the reduced mass the stretch of a bond to one of its atoms is too low, by up to about half where that atom is much the lighter. Reactants and products are each at their lowest found, and apart, from runs that aren't among those timed here. Atoms count as bonded within 1.22 times the sum of their covalent radii plus 0.1 Å, and hollows of different stacking aren't told apart.", "search": "The learned potential PET-MAD began 64 scans, and refined the lowest, which it also tried at 24 other places. Another learned potential climbed from 32 copies of the lowest tops. DFT tried 2 of the lowest paths, and a lower one may exist. Moves between sites and conformers are taken to be faster than the step. One calculator jumped between all these structures, which is the likely cause of any warning on its trajectory's energy.", "known_errors": ["Against 15 barriers of small molecules on Ru, Rh, Ir and NiAl, derived from measurements (three are those of functionals that match molecular beams, one of them RPBE), the mean absolute error was 0.41 eV (46% of the mean size) in rev-vdW-DF2, 0.50 (55%) in r²SCAN+rVV10, 0.35 (39%) in optB88-vdW and 0.16 (18%) in RPBE. On average rev-vdW-DF2 put the 7 from the gas 0.56 eV (77%) too low, the 5 splittings on the surface 0.29 eV (31%) too low and the 3 recombinations 0.28 eV (22%) too high. In rev-vdW-DF2, 29 differences between them of over 0.2 eV (0.87 on average) were 58% off, and 86% had the right sign. So rev-vdW-DF2 missed our pass mark (0.2 eV and 25%, with differences under 50% off and 85% right in sign). RPBE met it. Trends between faces are barely tested. No measured case had a halogen, a precursor or a large ligand, or was on Mo or a silicide.", "In all 26 whole reactions that were checked against tabulated enthalpies (of metal halides, carbonyls and RuO₄), all four methods put the way from the gaseous precursor to the film too far uphill, by a mean 1.6 to 1.9 eV a molecule (47% to 57% of the mean size). Their spread doesn't show this error, and how it's shared among the steps is unknown.", "A random 162 steps were searched again on PET-MAD alone, about three times as hard and from another seed. In rev-vdW-DF2 its top was over 0.1 eV lower (about 14% of a typical barrier) in 24, and that much higher in 11. Only 10 of the lower ones were converged saddles that lead to the products, and those were at most 0.5 eV lower.", "As a test of the program alone, VASP made r²SCAN+rVV10 single points on the same structures for 1099 steps of smaller fragments without spin. Its barriers differed from our DFT code's by a mean 0.004 eV (0.6% of their mean size), and by at most 0.03."], "outcome": "The top is a saddle that was converged on DFT's forces, with a negative curvature along its mode. DFT relaxations from its two sides gave the structures before and after it. Those could stop at 0.05 eV/Å, so either may be a shelf and no true minimum. It's the highest point of a path of several stages, not all of which DFT followed.", "top_above_the_reactants_eV": {"rev-vdW-DF2": 0.68, "r²SCAN+rVV10": 0.71, "optB88-vdW": 0.77, "RPBE": 1.39, "range": "0.71 eV, 80% of their mean size (0.09 eV without RPBE)"}, "reaction_energy_eV": {"rev-vdW-DF2": 0.11, "r²SCAN+rVV10": 0.13, "optB88-vdW": 0.17, "RPBE": 0.52, "range": "0.41 eV, 176% of their mean size (0.06 eV without RPBE)", "signs": "agree"}, "rates": {"about": "By transition-state theory, at kT/h over the highest in free energy of the top and the two sides, with no tunnelling, diffusion or count of equivalent paths. Where two fragments meet, a constant is per site, and is to be multiplied by both coverages. The adsorbate's atoms vibrate harmonically on a rigid slab, with imaginary modes and those under 50 cm⁻¹ raised to that, which understates the entropy of what is loosely bound.", "°C": [200, 300, 400], "forward": {"rev-vdW-DF2_zero_point_change_to_the_top_eV": -0.09, "rev-vdW-DF2_prefactor_over_the_top_at_300_°C_per_s": "1.3e+12", "log10_rate_constant_per_s": {"rev-vdW-DF2": [5.8, 6.9, 7.8], "r²SCAN+rVV10": [5.5, 6.7, 7.5], "optB88-vdW": [4.9, 6.2, 7.1], "RPBE": [-1.8, 0.7, 2.4], "range": [7.6, 6.2, 5.4], "range_without_RPBE": [0.9, 0.7, 0.7]}}, "backward": {"rev-vdW-DF2_zero_point_change_to_the_top_eV": -0.03, "rev-vdW-DF2_prefactor_over_the_top_at_300_°C_per_s": "1.5e+12", "log10_rate_constant_per_s": {"rev-vdW-DF2": [6.4, 7.4, 8.1], "r²SCAN+rVV10": [6.2, 7.3, 8.0], "optB88-vdW": [6.0, 7.1, 7.9], "RPBE": [3.1, 4.7, 5.8], "range": [3.3, 2.7, 2.3], "range_without_RPBE": [0.4, 0.3, 0.2]}}}, "in_rev-vdW-DF2": {"apart": {"RuCp(CO)*": "Ru to 3 Ru; C to 3 Ru; O to 1 Ru", "Ru(CO)*": "Ru to 3 Ru; C to 1 Ru", "(Cp)*": "C to 1 Ru (×5)"}, "along_the_path": {"before": {"eV_against_the_top_on_the_structures_mesh": -0.44, "parting_Ru1–C2_Å": 2.52, "bonded": "Ru to 3 Ru; C to 1 Ru (×6)"}, "top": {"eV_against_the_top_on_the_structures_mesh": 0.0, "parting_Ru1–C2_Å": 3.37, "bonded": "Ru to 4 Ru; C to 1 Ru (×5); C to 3 Ru"}, "after": {"eV_against_the_top_on_the_structures_mesh": -0.05, "parting_Ru1–C2_Å": 3.49, "bonded": "Ru to 3 Ru; C to 1 Ru (×5); C to 3 Ru; O to 1 Ru"}}, "at_the_top": {"bonds_to_the_slab_Å": {"Ru1–Ru(s)": [2.36, 2.56, 2.96, 3.09], "C2–Ru(s)": [2.17], "C4–Ru(s)": [2.49], "C6–Ru(s)": [2.19], "C8–Ru(s)": [2.27], "C10–Ru(s)": [2.35], "C12–Ru(s)": [2.03, 2.38, 2.47]}, "own_bonds_Å": {"C2–C4": 1.45, "C4–C6": 1.45, "C6–C8": 1.48, "C2–C10": 1.47, "C8–C10": 1.43, "Ru1–C12": 1.95, "C12–O13": 1.24}, "bader_charge_e": -0.83, "bader_charges_e": {"Ru1": 0.14, "C2": -0.13, "C4": -0.13, "C6": -0.12, "C8": -0.11, "C10": -0.12, "C12": 0.45, "O13": -1.1}, "work_function_eV": {"clean": 5.3, "with_it": 4.38}, "d_band_centre_of_the_bonded_atoms_when_clean_eV": -1.46, "largest_move_of_a_slab_atom_Å": 0.11, "wavenumbers_cm-1": "75i 55 81 107 122 145 159 185 238 253 278 357 415 474 572 581 715 741 748 760 767 864 878 920 942 983 1012 1042 1208 1267 1275 1325 1350 1474 2981 3031 3080 3095 3131", "structure_Å": "Ru1 0.00 0.00 2.00; C2 -1.03 -3.20 2.15; H3 -0.26 -2.59 2.64; C4 -0.93 -4.65 2.11; H5 -0.03 -5.19 2.41; C6 -2.26 -5.22 2.16; H7 -2.46 -6.17 2.65; C8 -3.21 -4.09 2.22; H9 -4.21 -4.19 2.63; C10 -2.46 -2.87 2.21; H11 -2.84 -1.92 2.58; C12 0.34 1.89 1.65; O13 0.52 2.94 2.29; Ru(s) -2.01 -0.92 0.03; Ru(s) 0.75 -1.04 0.02; Ru(s) -0.74 1.42 0.00; Ru(s) 2.01 1.32 0.06; Ru(s) -0.67 -3.33 0.02; Ru(s) -2.04 -5.67 0.03; Ru(s) -3.41 -3.31 0.10; Ru(s) 0.65 3.73 0.03"}}, "run_times": ["a search for a fragment's poses with the learned potential PET-MAD (77 atoms): 262 s on 16 vCPUs (AMD EPYC).", "a search for a step's saddles with the learned potential PET-MAD (77 atoms): 3,238 s on 16 vCPUs (AMD EPYC).", "rev-vdW-DF2 search for a saddle and its ends in our DFT code, with the learned potential PET-MAD choosing the steps (77 atoms): 660 s on 16 vCPUs (AMD EPYC).", "rev-vdW-DF2 relaxation of a slab in our DFT code (64 atoms): 29 s on 16 vCPUs (AMD EPYC).", "rev-vdW-DF2 single point on a slab in our DFT code, with a search for lower electronic states, 3 runs (64 to 77 atoms): 18 to 400 s each on 16 vCPUs (AMD EPYC).", "r²SCAN+rVV10 single point on a slab in our DFT code, with a search for lower electronic states, 2 runs (64 to 77 atoms): 115 to 128 s each on 16 vCPUs (AMD EPYC).", "optB88-vdW single point on a slab in our DFT code, with a search for lower electronic states, 2 runs (64 to 77 atoms): 35 to 52 s each on 16 vCPUs (AMD EPYC).", "RPBE single point on a slab in our DFT code, with a search for lower electronic states, 2 runs (64 to 77 atoms): 31 to 37 s each on 16 vCPUs (AMD EPYC).", "searches for saddles and their ends with a learned potential, and not DFT (77 atoms): 22 s on one shared H100.", "rev-vdW-DF2 force constants of an adsorbate by finite differences in our DFT code, 3 runs (77 atoms): 310 to 415 s each on 16 vCPUs (AMD EPYC)."]}